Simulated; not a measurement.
{"formula": "Pr(OH)2Cl", "space_group": "P2_1/m", "property": "refractive index and optical absorption", "method": {"name": "r²SCAN by independent particles, moved to HSE06's gap, without excitons, local fields, phonons or spin–orbit coupling", "program": "our DFT code", "known_error": "We have no test with 4f electrons held in the core, and in our tests on 54 other crystals with direct gaps over 1.2 eV, it missed the refractive index measured below the gap by 3% on average."}, "notes": ["The 4f electrons of Pr are held in the core, so every transition from or to them is missing, and the real crystal can absorb light below these onsets.", "The onsets share the error of HSE06's gap. In our tests on 19 crystals other than halides to which it gave over 6 eV, HSE06 missed the measured gap, mostly an edge of absorption, by 0.65 eV on average, and was usually too narrow.", "The remaining notes are on the crystal's structure and ground state.", "Pr is calculated as trivalent, with its 4f electrons held in the core, so their moment and levels are left out. Its PAW file is pslibrary's, regenerated with an added f projector that was set by agreement with VASP.", "Pr's filled 4f level can really lie above the anions' bands, and narrow the gap greatly.", "The gap in r²SCAN is usually too narrow, unless a real 4f level lies inside it."], "structure": {"cell": {"a": 6.27, "b": 3.934, "c": 6.909, "beta": 113.68}, "sites": [["Pr", "2e", 0.1865, 0.25, 0.3639], ["O", "2e", 0.0769, 0.25, 0.6663], ["O", "2e", 0.6011, 0.25, 0.4193], ["H", "2e", 0.2043, 0.25, 0.8038], ["H", "2e", 0.6126, 0.25, 0.2842], ["Cl", "2e", 0.7468, 0.25, 0.9417]], "relaxed_in": "r²SCAN", "starting_structure": "a calculated one, made by putting other elements into a structure from the Materials Project or the Crystallography Open Database and relaxing it with the learned potential PET-OMat"}, "values": {"refractive_index_at_long_wavelengths": 1.81, "electronic_permittivity": 3.26, "refractive_index_at_589_nm": 1.83, "refractive_index_at_589_nm_by_polarisation": {"nearly perpendicular to the bc plane": 1.82, "along b": 1.83, "at 4° from c": 1.84}, "birefringence_at_long_wavelengths": 0.02, "birefringence_at_589_nm": 0.02, "abbe_number": 50, "onset_of_direct_absorption_at_1_per_μm_eV": 7.07, "onset_above_band_gap_eV": 0.62, "onset_of_direct_absorption_at_10_per_μm_eV": 7.51, "direct_absorption_at_589_nm_per_μm": 0, "efficiency_of_an_ideal_solar_cell_0.5_μm_thick_by_direct_absorption_percent": 0.0}, "ground_state": {"method": "r²SCAN", "program": "our DFT code", "energy_above_hull_meV_per_atom": 0, "magnetic_order_without_4f_moments": "none"}, "notes_on_the_results": {"notes": ["Every transition is moved up by 0.99 eV, which makes the least direct gap 6.45 eV, as in HSE06. That is also its band gap.", "The transition across r²SCAN's least direct gap, at Γ, is forbidden or nearly so: its Kane energy 2|p|²/m is under 0.01 eV. The first transition at that point whose mean Kane energy is 1 eV or more lies 0.60 eV higher.", "Direct absorption that is under 1 per μm, but can still matter in a thick piece, begins at the least direct gap of 6.45 eV.", "Some polarisation reaches 1 per μm at 7.02 eV, and at 7.27 eV all of them do, a spread of 0.25 eV. The first polarisation lies at 43° from a and the last along c, 68° apart.", "Up to 13 eV, the mean ε₂, smoothed by 0.1 eV, has a peak of 7.1 at 9.0 eV.", "The remaining notes are on the crystal's structure and ground state.", "An estimate puts this formula's other structure higher. It rests on a stored DFT result in VASP's r²SCAN, shifted by a fit to the scale of our DFT code's r²SCAN. Only the shift depends on a structure that a learned potential relaxed."]}, "run_times": {"this_property": ["Our DFT code, HSE06 single point with band energies (12 atoms, 45 k-points, bands at 5 k-points): 42 s on 16 vCPUs (Intel Xeon).", "Our DFT code, r²SCAN single point with independent-particle optics (12 atoms, 120 k-points, 77 bands, k·p interpolation between the k-points): 31 s on 4 vCPUs (Intel Xeon).", "Our DFT code, r²SCAN single point with independent-particle optics (12 atoms, 120 k-points, 1 k-point for the optics, 33 empty bands): 10 s on 4 vCPUs (Intel Xeon).", "Together these used 14 vCPU-minutes."]}}